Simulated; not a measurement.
{"formula": "SrGe2", "space_group": "P-3m1", "property": "electron–phonon coupling and superconductivity", "method": {"name": "Harmonic phonons and their coupling to the electrons by linear response in r²SCAN, without spin–orbit coupling, and then the isotropic Eliashberg equations, with an assumed μ* of 0.13, the conventional value (arXiv:cond-mat/9604124), which we take at the phonons' root mean square energy", "program": "dft", "known_error": "In our tests on 39 superconductors it gave 0.3 to 5.5 times the measured transition temperature, and typically 1.3 times, on 20 its λ was typically 1.5 times the value inferred from experiment, and a few metals that hardly superconduct, or don't, got transitions of up to 12 K."}, "notes": ["The mesh of phonons stands for a supercell 12 Å wide. The electrons' smearing of 0.4 eV, with which the phonons were calculated, can hide a weak charge-density wave. For the sums over the Fermi surface, the phonons and their coupling were interpolated onto a much denser mesh.", "A transition temperature of zero means that none was found down to 0.1 K.", "The remaining notes are on the crystal's structure and ground state.", "The measured crystal that matches it was made under high pressure, and may be only metastable at normal pressure."], "caution": "Some of these results are doubtful; see the notes after them.", "structure": {"cell": {"a": 4.124, "c": 5.166}, "sites": [["Sr", "1a", 0, 0, 0], ["Ge", "2d", "1/3", "2/3", 0.4046]], "relaxed_in": "r²SCAN", "starting_structure": "a measured one from the Crystallography Open Database"}, "values": {"electron_phonon_coupling_lambda": 0.15, "lambda_by_the_element_that_moves": {"Sr": 0.05, "Ge": 0.1}, "three_lowest_branches_share_of_lambda_percent": 38, "most_strongly_coupled_share_of_the_zone_that_gives_half_of_lambda_percent": 8, "superconducting_temperature_K": 0.0, "superconducting_temperature_at_other_mu_star_K": {"0.10": 0, "0.16": 0}, "superconducting_temperature_anisotropic_K": 0.0, "sommerfeld_coefficient_with_phonon_enhancement_mJ_per_K2_per_mol_of_formula_units": 0.77, "states_of_both_spins_at_fermi_level_per_eV_per_atom": 0.09, "plasma_energy_eV": 1.6, "root_mean_square_fermi_speed_1e6_m_per_s": 0.51, "coupling_weighted_logarithmic_mean_phonon_energy_meV": 13, "coupling_weighted_root_mean_square_phonon_energy_meV": 17, "lambda_times_mean_square_phonon_energy_meV2": 45, "phonon_energy_below_which_half_of_lambda_lies_meV": 15, "highest_phonon_energy_meV": 28}, "ground_state": {"method": "r²SCAN", "program": "dft", "energy_above_hull_meV_per_atom": 0, "magnetic_order": "none"}, "notes_on_the_results": {"notes": ["With an eighth of the points on the mesh for the Fermi surface, λ comes out 4% lower. The full mesh's density of states is within 3% of the converged one. The phonons' own mesh wasn't refined. At q = (0.5, 0, 0) and q = (0.5, 0, 0.5) in the reciprocal axes of the cell that is given, where a distortion would double the primitive cell, the phonons are merely interpolated, so an instability there could be missed."]}, "run_times": {"this_property": ["r²SCAN single point (3 atoms, 144 k-points): 2 s on 4 vCPUs (Intel Xeon 6975P-C).", "r²SCAN relaxation, 3 runs (3 atoms): from 7 s (288 k-points, 4 steps) to 18 s (3,328 k-points, 5 steps) on 4 vCPUs (Intel Xeon), summing to 34 s.", "r²SCAN DFPT electron–phonon coupling with its ground state, Boltzmann resistivity and Eliashberg equations (3 atoms, 486 k-points, 18-point q-mesh, 9,216-point fine k- and q-mesh): 8.3 min on 16 vCPUs (AMD EPYC).", "Together these used 2.3 vCPU-hours."]}}